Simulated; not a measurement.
{"formula": "AlAs", "crystal": "AlAs", "space_group": "F-43m", "property": "how much a point defect lowers the lattice thermal conductivity", "of": {"defect": "O on As's site", "site": "4c (0.25, 0.25, 0.25)", "charge": -1, "unpaired_electrons": 0, "guest's_distance_from_that_site_in_r²SCAN_Å": 0.87, "masses_amu": {"O": 16.0, "As": 74.9}, "1e20_per_cm3_as_percent_of_the_atoms": 0.23}, "series": ["Defects on As's site in AlAs, at a charge of −1, as scatterers of heat", "O on As's site in AlAs, at each charge, as a scatterer of heat", "O on As's site in different crystals, at a charge of −1, as a scatterer of heat"], "method": {"programs": "VASP 6.6.1 for the forces, phono3py 4.13 for three-phonon scattering and the Boltzmann equation, FourPhonon 1.3 for four-phonon scattering, and our own scripts for the sum over the three lowest branches, isotope scattering (by Tamura's formula), relaxations, force constants and T-matrix", "steps": ["The defect's spin and starting structure were taken from a separate search of ours in VASP, among several structures.", "It was relaxed in r²SCAN in supercells of 64 and 216 sites, and from r²SCAN's structure in HSE06 and in PBEsol in 64, each at that method's own lattice constants, in a uniform background charge. Since one k-point can distort a defect in the small supercell, r²SCAN relaxed it there with 4 symmetric ones, and the force that one alone then leaves was taken out of the other two methods' relaxations. Its distances and stretching constants are given for the large supercell in r²SCAN, and for the small one in the other two.", "In each of those, force constants were calculated for the guest and its first neighbours, and for any far-moved or spin-bearing atoms and their neighbours, by moves of ±0.02 Å, with symmetry used for equivalent atoms. In r²SCAN's small supercell that was done for the nearest 18 atoms, out to about the second neighbours, and every method takes the outer ones' part from there. HSE06 and PBEsol take the change from the small supercell to the large one from r²SCAN. Further out, to about 11 Å, the change in the force constants comes from the defect's strain and the pure crystal's third-order constants.", "Each phonon's rate of scattering is the T-matrix's, which holds to all orders for one defect in an endless crystal (after Mingo and others, 2010). It's averaged over the defect's orientations, multiplied by the concentration, and added to the phonon's other rates. A rate that is given for a frequency is a weighted mean over the phonons within about 12% of it, each scaled to it as the fourth power (or within about 20% and as the square, for the pure crystal's). So near a sharp resonance it can be far from the rate at that very frequency. Mass and bonds interfere, so their separate parts don't add up to the whole. A resonance here is a frequency at which one scattering channel's phase shift rises through an odd multiple of π/2, where that channel scatters as strongly as it can. It may be sharp or very broad, and is counted only if the shift goes on by at least 0.1π before it falls back. The shifts are found with the crystal's spectrum smoothed over about 0.2% of its highest frequency, so a resonance that needs a sharper feature of that spectrum, such as a flat band's edge, isn't counted. In 200 tests on coarser grids of frequencies and wavevectors, 96% gave the same result within 3%. In the others the lowest resonance moved by up to 60%, or was found on only one grid.", "The pure crystal was relaxed in each method, at 0 K and with no thermal expansion. HSE06's was relaxed in r²SCAN with the hybrid's change in the forces and stress added, as found in a supercell of 64 atoms.", "Its harmonic force constants come from moving each atom by ±0.02 Å, in r²SCAN in a supercell of 216 atoms. HSE06's and PBEsol's are those, plus the method's own difference from r²SCAN in 64 atoms. Each supercell has one k-point, away from Γ, and a cutoff of 420 eV. The dipoles' long-range part has VASP's Born charges in PBEsol, and the electronic permittivity in r²SCAN from our DFT code. It's multiplied by 0.99 in HSE06 and 0.89 in PBEsol, as fitted to their distant force constants.", "Its third- and fourth-order constants were fitted to the forces in small, randomly shaken supercells, in r²SCAN and in PBEsol. HSE06 has no fit of its own. It takes r²SCAN's, with the third order multiplied by 1.01, the ratio of the two methods' cubic forces in one shaken supercell.", "The conductivity is the lattice's alone, with three-phonon, four-phonon and natural isotope scattering, and is a mean over directions unless one is named. Relaxation times were summed over a mesh of 29,791 wavevectors, except in the three lowest branches, which our own script summed over 6,000 distinct ones that crowd towards Γ. There the three- and four-phonon rates are interpolated, with the three-phonon ones near Γ calculated on meshes two and four times as fine. For longer waves than were calculated, both are taken to fall as the square of the frequency. What the full solution of the Boltzmann equation adds to the relaxation times' result was taken from a mesh of 9,261 wavevectors, and the tunnelling between branches was added."], "known_error": "This method missed our pass mark against measurements at 300 K. For 11 impurities that give few free carriers, r²SCAN's added thermal resistivity is typically off by a factor of 1.6, either way, where the mark was 1.5. The worst three are off by 2.5 to 3, and the conductivity itself typically by 22%. Of 21 pairs of their samples that differ clearly, 15 are in the right order. A twelfth impurity gave no result. It's much worse for dopants that give free carriers. For five in Si, 3C-SiC and GaN, the measured added resistivity is typically four times r²SCAN's, and can be far more, probably because the carriers' own scattering is left out. So these values aren't those of a crystal with that many free carriers. The change in the force constants is cut off beyond the nearest atoms, in every method alike. Against r²SCAN's own forces for a frozen sound wave, on ten dopants, that put the bonds' part of the scattering off by about 10% in the middle of the acoustic band, and by a typical factor of 1.5 (2.7 at worst) at the lowest frequencies tested, either way. Against published calculations of 12 defects, r²SCAN's added resistivity is within 40% for nine. For three shallow dopants it's about two to four times smaller than theirs, which we haven't explained."}, "results": {"r²SCAN": {"mean_conductivity_at_300_K_without_free_carriers_W_per_m_K": {"pure": 99.9, "1e17 per cm³": 99.5, "1e18 per cm³": 96.0, "1e19 per cm³": 73.7, "1e20 per cm³": 31.2, "1e21 per cm³": 9.77}, "defects_per_cm3_that_lower_it_by": {"a tenth": 2.8e+18, "half": 3.4e+19}, "with_1e20_defects_per_cm3": {"fall_at_300_K_percent": 69, "added_thermal_resistivity_at_300_K_m_K_per_kW": 22, "conductivity_at_300_K_with_part_of_the_scattering_W_per_m_K": {"the change of mass alone": 59.9, "the change of the bonds alone": 29.5}, "other_conductivities_W_per_m_K": {"at 200 K": {"pure": 173, "with_defects": 41.3}, "at 400 K": {"pure": 68.4, "with_defects": 25.9}, "at 600 K": {"pure": 39.9, "with_defects": 19.5}, "with boundaries that limit free paths to 20 nm, at 300 K": {"pure": 9.52, "with_defects": 6.33}, "with boundaries that limit free paths to 100 nm, at 300 K": {"pure": 27.6, "with_defects": 12.2}, "with boundaries that limit free paths to 1000 nm, at 300 K": {"pure": 68.7, "with_defects": 20.7}}, "below_which_half_of_the_heat_is_carried_by_relaxation_times_at_300_K": {"frequency_THz": {"pure": 2.5}, "free_path_nm": {"pure": 350}}, "mean_scattering_rates_of_phonons_at_300_K_per_ns": {"0.5 THz": {"by_the_defects": 0.066, "by_their_mass_alone": 0.0094, "by_their_bonds_alone": 0.058, "in_the_pure_crystal": 1.0}, "1 THz": {"by_their_mass_alone": 0.15, "by_their_bonds_alone": 1.1, "in_the_pure_crystal": 3.3}, "1.5 THz": {"by_the_defects": 7.1, "by_their_mass_alone": 0.8, "by_their_bonds_alone": 8.1, "in_the_pure_crystal": 4.8}, "2 THz": {"by_the_defects": 28, "by_their_mass_alone": 2.7, "by_their_bonds_alone": 41, "in_the_pure_crystal": 7.1}, "3 THz": {"by_the_defects": 73, "by_their_mass_alone": 19, "by_their_bonds_alone": 79, "in_the_pure_crystal": 18}, "4 THz": {"by_the_defects": 110, "by_their_mass_alone": 59, "by_their_bonds_alone": 110, "in_the_pure_crystal": 54}}}, "lowest_resonance": "none up to 4.5 THz, below which over 90% of the pure crystal's heat is carried", "the_guest's_neighbours": [{"to": "2 Al", "distance_Å": 1.84, "stretching_constant_eV_per_Å2": 8.1}, {"to": "1 Al"}, {"to": "1 Al", "distance_Å": 3.15, "stretching_constant_eV_per_Å2": 0.5}], "As's_neighbours_in_the_pure_crystal": [{"to": "4 Al", "distance_Å": 2.46, "stretching_constant_eV_per_Å2": 5.8}], "principal_stiffnesses_against_moving_that_atom_alone_eV_per_Å2": {"O": [4.5, 9.0, 17.2], "As in the pure crystal": [11.1, 11.1, 11.1]}}, "HSE06": {"mean_conductivity_at_300_K_without_free_carriers_W_per_m_K": {"pure": 99.6, "1e17 per cm³": 99.1, "1e18 per cm³": 95.5, "1e19 per cm³": 72.4, "1e20 per cm³": 29.7, "1e21 per cm³": 9.06}, "defects_per_cm3_that_lower_it_by": {"a tenth": 2.7e+18, "half": 3.2e+19}, "with_1e20_defects_per_cm3": {"fall_at_300_K_percent": 70, "added_thermal_resistivity_at_300_K_m_K_per_kW": 24, "conductivity_at_300_K_with_part_of_the_scattering_W_per_m_K": {"the change of mass alone": 60.0, "the change of the bonds alone": 27.9}, "other_conductivities_W_per_m_K": {"at 200 K": {"pure": 173, "with_defects": 38.9}, "at 400 K": {"pure": 68.3, "with_defects": 24.7}, "at 600 K": {"pure": 40.2, "with_defects": 18.9}, "with boundaries that limit free paths to 20 nm, at 300 K": {"pure": 9.58, "with_defects": 6.27}, "with boundaries that limit free paths to 100 nm, at 300 K": {"pure": 27.6, "with_defects": 11.9}, "with boundaries that limit free paths to 1000 nm, at 300 K": {"pure": 68.2, "with_defects": 19.8}}, "below_which_half_of_the_heat_is_carried_by_relaxation_times_at_300_K": {"frequency_THz": {"pure": 2.5}, "free_path_nm": {"pure": 360}}, "mean_scattering_rates_of_phonons_at_300_K_per_ns": {"0.5 THz": {"by_the_defects": 0.076, "by_their_mass_alone": 0.0095, "by_their_bonds_alone": 0.068, "in_the_pure_crystal": 1.1}, "1 THz": {"by_the_defects": 1.4, "by_their_mass_alone": 0.15, "by_their_bonds_alone": 1.4, "in_the_pure_crystal": 3.3}, "1.5 THz": {"by_the_defects": 8.6, "by_their_mass_alone": 0.81, "by_their_bonds_alone": 10, "in_the_pure_crystal": 4.5}, "2 THz": {"by_the_defects": 34, "by_their_mass_alone": 2.8, "by_their_bonds_alone": 51, "in_the_pure_crystal": 7.2}, "3 THz": {"by_the_defects": 76, "by_their_mass_alone": 20, "by_their_bonds_alone": 83, "in_the_pure_crystal": 19}, "4 THz": {"by_the_defects": 110, "by_their_mass_alone": 59, "by_their_bonds_alone": 110, "in_the_pure_crystal": 46}}}, "lowest_resonance": {"frequency_THz": 4.5}, "the_guest's_neighbours": [{"to": "2 Al", "distance_Å": 1.85, "stretching_constant_eV_per_Å2": 7.4}, {"to": "1 Al"}, {"to": "1 Al", "distance_Å": 3.14, "stretching_constant_eV_per_Å2": 0.5}], "As's_neighbours_in_the_pure_crystal": [{"to": "4 Al", "distance_Å": 2.46, "stretching_constant_eV_per_Å2": 5.9}], "principal_stiffnesses_against_moving_that_atom_alone_eV_per_Å2": {"O": [4.4, 8.7, 17.2], "As in the pure crystal": [11.3, 11.3, 11.3]}}, "PBEsol": {"mean_conductivity_at_300_K_without_free_carriers_W_per_m_K": {"pure": 70.6, "1e17 per cm³": 70.5, "1e18 per cm³": 68.8, "1e19 per cm³": 57.0, "1e20 per cm³": 27.4, "1e21 per cm³": 9.27}, "defects_per_cm3_that_lower_it_by": {"a tenth": 4.4e+18, "half": 5.4e+19}, "with_1e20_defects_per_cm3": {"fall_at_300_K_percent": 61, "added_thermal_resistivity_at_300_K_m_K_per_kW": 22, "conductivity_at_300_K_with_part_of_the_scattering_W_per_m_K": {"the change of mass alone": 48.2, "the change of the bonds alone": 26.0}, "other_conductivities_W_per_m_K": {"at 200 K": {"pure": 122, "with_defects": 37.0}, "at 400 K": {"pure": 48.3, "with_defects": 22.3}, "at 600 K": {"pure": 28.2, "with_defects": 16.2}, "with boundaries that limit free paths to 20 nm, at 300 K": {"pure": 8.2, "with_defects": 5.52}, "with boundaries that limit free paths to 100 nm, at 300 K": {"pure": 21.5, "with_defects": 10.3}, "with boundaries that limit free paths to 1000 nm, at 300 K": {"pure": 47.8, "with_defects": 17.9}}, "below_which_half_of_the_heat_is_carried_by_relaxation_times_at_300_K": {"frequency_THz": {"pure": 2.1}, "free_path_nm": {"pure": 310}}, "mean_scattering_rates_of_phonons_at_300_K_per_ns": {"0.5 THz": {"by_the_defects": 0.068, "by_their_mass_alone": 0.012, "by_their_bonds_alone": 0.058, "in_the_pure_crystal": 1.4}, "1 THz": {"by_the_defects": 1.3, "by_their_mass_alone": 0.2, "in_the_pure_crystal": 3.4}, "1.5 THz": {"by_the_defects": 9.1, "by_their_mass_alone": 1.1, "by_their_bonds_alone": 12, "in_the_pure_crystal": 5.1}, "2 THz": {"by_the_defects": 47, "by_their_mass_alone": 4.3, "by_their_bonds_alone": 62, "in_the_pure_crystal": 14}, "3 THz": {"by_the_defects": 110, "by_their_mass_alone": 35, "by_their_bonds_alone": 110, "in_the_pure_crystal": 35}, "4 THz": {"by_the_defects": 110, "by_their_mass_alone": 84, "by_their_bonds_alone": 120, "in_the_pure_crystal": 43}}}, "lowest_resonance": {"frequency_THz": 4.1}, "the_guest's_neighbours": [{"to": "2 Al", "distance_Å": 1.85, "stretching_constant_eV_per_Å2": 7.3}, {"to": "1 Al"}, {"to": "1 Al", "distance_Å": 3.12, "stretching_constant_eV_per_Å2": 0.5}], "As's_neighbours_in_the_pure_crystal": [{"to": "4 Al", "distance_Å": 2.46, "stretching_constant_eV_per_Å2": 5.8}], "principal_stiffnesses_against_moving_that_atom_alone_eV_per_Å2": {"O": [3.6, 8.4, 16.4], "As in the pure crystal": [10.4, 10.4, 10.4]}}}, "structure": {"host": {"cell_in_Å": {"r²SCAN": {"a": 5.677}, "HSE06": {"a": 5.676}, "PBEsol": {"a": 5.682}}, "sites_in_r²SCAN": [["Al", "4a", 0.0, 0.0, 0.0], ["As", "4c", 0.25, 0.25, 0.25]], "starting_structure": "a measured one from the Crystallography Open Database"}, "the_guest's_place_in_r²SCAN_as_fractions_of_the_cell": [0.194, 0.12, 0.306], "nearby_atoms_in_r²SCAN_in_Å_from_the_guest_with_x_along_a_and_y_in_the_plane_of_a_and_b": [["O", 0.0, 0.0, 0.0], ["Al", -0.95, -0.72, -1.4], ["Al", 1.4, -0.72, 0.95], ["Al", -0.44, 1.88, 0.44], ["Al", 1.48, 2.35, -1.48], ["As", -2.55, -2.16, -0.27], ["As", 0.27, -2.16, 2.55], ["As", -2.32, 0.81, 2.32], ["As", 3.06, -2.06, -0.32], ["As", 0.32, -2.06, -3.07], ["As", -2.36, 0.69, -3.0], ["As", 2.99, 0.69, 2.36], ["Al", -1.13, -3.58, 1.13], ["Al", -1.15, -0.66, 3.88], ["Al", -3.88, -0.66, 1.15], ["As", -2.37, 3.47, -0.32], ["As", 0.32, 3.47, 2.37], ["Al", 1.74, -3.55, -1.74], ["As", 3.0, 0.86, -3.0]]}, "notes": {"on all the methods": ["These values are for this defect alone, spread at random, with no clusters or precipitates. The higher concentrations may be far more than the crystal can dissolve.", "A charged defect comes with free carriers or with other defects that balance its charge, and their own scattering is left out, as is any heat that carriers conduct. For a shallow dopant, the free carriers can scatter more than the dopant does.", "The charge's pull on the ions is included only within the supercell. In 16 tests in r²SCAN, carrying it on to 11 Å by Coulomb's law typically raised the added resistivity by about 10% (from −4 to +21%), so it's probably a little low here, unless other charges screen that pull. The rates at the lowest frequencies typically rose by half, and at most nearly threefold, while some others fell. In 56 more tests it moved the lowest resonance by over 10% in about a tenth, and at most by a factor of two.", "In r²SCAN the guest has moved 0.9 Å off the site of the As that it replaces, so it isn't a plain substitution.", "Spin–orbit coupling is left out.", "In r²SCAN, the added resistivity at 1e20 per cm³ changes by 1.1% without the finest mesh of wavevectors, by relaxation times, and by under 0.1% if the second neighbours' own force constants come from the strain alone.", "The pure crystal's own force constants and scattering rates were calculated once beforehand, in 100 core-hours, which the runs below leave out.", "VASP prints its BRMIX warning once in a charged cell's first, rough run, since that starts from neutral atoms' density. That one is harmless."]}, "run_times": ["r²SCAN relaxation in VASP, 2 runs (64 to 216 atoms): 780 to 1,238 s each on 32 vCPUs (AMD EPYC).", "r²SCAN relaxation in VASP (64 atoms): 50 s on 16 vCPUs (AMD EPYC).", "r²SCAN force constants in VASP (64 atoms): 1,664 s on 16 vCPUs (AMD EPYC).", "the change in the force constants, and the supercell's stability, 4 runs: 1 to 2 s each on 4 vCPUs (AMD EPYC).", "r²SCAN force constants in VASP, 11 runs (216 atoms): 1,149 to 2,462 s each on 32 vCPUs (AMD EPYC, Intel Xeon).", "the T-matrix, and the Boltzmann equation in phono3py, 3 runs: 297 to 533 s each on 16 vCPUs (AMD EPYC, Intel Xeon).", "the scattering's phase shifts, for any resonances, 3 runs: 68 to 73 s each on 16 vCPUs (AMD EPYC).", "HSE06 relaxation in VASP (64 atoms): 391 s on 16 vCPUs (AMD EPYC).", "HSE06 force constants in VASP, 3 runs (64 atoms): 2,046 to 2,476 s each on 16 vCPUs (AMD EPYC, Intel Xeon).", "PBEsol relaxation in VASP (64 atoms): 84 s on 16 vCPUs (Intel Xeon).", "PBEsol force constants in VASP (64 atoms): 911 s on 16 vCPUs (AMD EPYC)."]}